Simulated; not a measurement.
{"formula": "Ca2Pd2Cd", "space_group": "Immm", "property": "orbital make-up of the electronic states", "method": {"name": "r²SCAN, with Löwdin's projections of the states", "program": "our DFT code", "known_error": "In our tests on 61 crystals, our DFT code and VASP agreed within 0.05 eV on a centre and 1 point on a share nine times in ten, but another choice of orbitals often changes a share by 10 to 60% of itself, and typically moves a centre by 0.1 eV, or by 0.3 for an early metal's d and 0.7 for a metal's p."}, "notes": ["Our DFT code projects the states on free atoms' orbitals, made orthogonal by Löwdin's method, and our own script averages over energy, so counts and shares are approximate.", "A shell's centre is the mean energy of the middle 80% of its filled states, over all its element's atoms, and its marks are the means around their 10% and 90% points. Its count includes its share of the bonds, so a formally empty shell has one too.", "In our tests against measurement (in arXiv:1505.05245 and arXiv:2007.11150), r²SCAN put the d states of Zn and Cd 1.6 to 3.2 eV too high.", "Energies are from the Fermi level, and states are counted down to −12 eV, or −17 for Cd 4d. A shell may have gaps between its marks, so its centre is a mean and needn't be a level. Weight in a distant band can pull a mark far out, and the centre too.", "Densities of states are of both spins, and are converged to about 5%, except beside narrow peaks and in dips. Those at the Fermi level are averaged over about 0.1 eV, so beside a steep edge they take in its tail.", "The empty d shell of Ca is projected on for the shares, and not for the counts.", "The d shell of Ca is wide enough to take in part of the neighbours' states, so its weight at the Fermi level can be too high."], "caution": "Some of these results are doubtful; see the notes after them.", "values": {"filled_shells": {"Pd 4d": {"electrons_per_atom": 9.7, "centre_eV": -2.93, "lower_mark_eV": -3.8, "upper_mark_eV": -2.0}, "Cd 4d": {"electrons_per_atom": 10.0, "centre_eV": -9.09, "lower_mark_eV": -9.2, "upper_mark_eV": -9.0}}, "states_at_the_fermi_level_per_eV_per_atom": 0.4, "mean_states_per_eV_per_atom_in_ranges_from_the_fermi_level": {"−1.5 to 0 eV": 0.34, "−0.3 to 0 eV": 0.39, "0 to 0.3 eV": 0.41, "0 to 1.5 eV": 0.52}, "shares_at_the_fermi_level_percent": {"Ca 3d": 35, "Pd 4d": 11, "the rest": 54}, "states_at_the_fermi_level_per_eV_per_atom_of_its_element": {"Ca 3d": 0.35, "Pd 4d": 0.11, "Cd 4d": 0.009}}, "structure": {"cell": {"a": 4.449, "b": 5.903, "c": 8.621}, "sites": [["Ca", "4i", 0, 0, 0.2985], ["Pd", "4g", 0, 0.2703, 0], ["Cd", "2b", 0, 0.5, 0.5]], "relaxed_in": "r²SCAN", "starting_structure": "a calculated one from the Materials Project"}, "ground_state": {"method": "r²SCAN", "program": "our DFT code", "energy_above_hull_meV_per_atom": 0, "magnetic_order": "none"}, "notes_on_the_results": {"notes": ["Within 1.5 eV of the Fermi level the density of states, per eV and atom and averaged over about 0.1 eV, is highest (0.69) at the upper end of that range. Within 1.5 eV of the Fermi level it is lowest (0.29) at −0.80 eV.", "The rest of the states lies in shells that aren't named, such as most elements' outer s, or in no orbital, as between the atoms. At the Fermi level it is so large that the named shells are a poor description. Most metals' empty p shells aren't projected on, so their neighbours' counts and shares take in part of that weight."]}, "run_times": {"this_property": ["Our DFT code, r²SCAN single point with density of states, 2 runs (5 atoms, 10×10×10 k-mesh, 19×19×19 k-mesh for the density of states): 22 to 24 s each on 16 vCPUs (AMD EPYC).", "Of these, the runs added for the analysis of the shells (methods run: r²SCAN) used 5.9 vCPU-minutes.", "Of these, the runs added for the analysis of the Fermi level (methods run: r²SCAN) used 6.4 vCPU-minutes.", "A calculation may also rest on runs that weren't added for it."]}}